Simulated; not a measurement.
{"formula": "LaYCu2O4", "space_group": "P-3m1", "property": "infrared spectrum", "method": {"name": "r²SCAN, from the harmonic vibrations at Γ and the Born charges", "program": "dft", "known_error": "In our tests of r²SCAN on 200 measured infrared and Raman lines of 41 crystals, half of the frequencies were within 1.6% and nine in ten within 7%, soft ones worst, but no intensity was compared with a measurement."}, "notes": ["By symmetry, the optical modes are 3A1g + 3Eg, seen in Raman spectra alone; and 4A2u + 4Eu, seen in infrared spectra alone.", "Only a few kinds of bond are examined in naming a mode's motion, so it may also stretch others.", "The lines are at their harmonic, transverse frequencies. Stability away from Γ wasn't calculated. Intensities are areas, averaged over directions and for a mole of the formula as it's written. A relative one has the largest as 100, and is null where symmetry forbids the line. Brackets give the direction of the field that is absorbed. Only the main shares of the kinetic energy are given.", "The remaining notes are on the crystal's structure and ground state.", "r²SCAN binds monovalent Cu in oxides too weakly against divalent Cu and the metal, by about 0.1 eV for each Cu atom in our test against measurement. So it makes Cu₂O unstable against CuO and Cu, though the real one is stable.", "r²SCAN puts Cu's and Ag's filled d levels too high, so such a compound's gap is typically 0.8 to 1.5 eV too narrow, and can close."], "values": {"infrared_active_lines": 8, "strongest_line_cm-1": 297, "its_intensity_km_per_mol": 2482, "total_intensity_km_per_mol": 4453, "highest_polar_longitudinal_frequency_cm-1": 712, "lines": [{"frequency_cm-1": 33, "symmetry": "Eu (⊥ c)", "relative_intensity": 0, "raman_active": false, "kinetic_energy": "Y 39%, La 38%, O 22%"}, {"frequency_cm-1": 108, "symmetry": "Eg", "relative_intensity": null, "raman_active": true, "kinetic_energy": "Cu 99%", "motion": "shifts CuO₂ groups"}, {"frequency_cm-1": 120, "symmetry": "Eu (⊥ c)", "relative_intensity": 9, "raman_active": false, "kinetic_energy": "Cu 65%, Y 21%"}, {"frequency_cm-1": 166, "symmetry": "A2u (∥ c)", "relative_intensity": 0, "raman_active": false, "kinetic_energy": "La 54%, Y 38%"}, {"frequency_cm-1": 204, "symmetry": "A1g", "relative_intensity": null, "raman_active": true, "kinetic_energy": "Cu 80%, O 20%", "motion": "shifts CuO₂ groups"}, {"frequency_cm-1": 222, "symmetry": "A2u (∥ c)", "relative_intensity": 14, "raman_active": false, "kinetic_energy": "Y 38%, Cu 38%"}, {"frequency_cm-1": 255, "symmetry": "Eu (⊥ c)", "relative_intensity": 5, "raman_active": false, "kinetic_energy": "O 78%, Y 15%", "motion": "turns CuO₂ groups"}, {"frequency_cm-1": 297, "symmetry": "Eu (⊥ c)", "relative_intensity": 100, "raman_active": false, "kinetic_energy": "O 85%", "motion": "bends CuO₂ groups"}, {"frequency_cm-1": 321, "symmetry": "Eg", "relative_intensity": null, "raman_active": true, "kinetic_energy": "O 100%", "motion": "turns CuO₂ groups"}, {"frequency_cm-1": 364, "symmetry": "Eg", "relative_intensity": null, "raman_active": true, "kinetic_energy": "O 99%", "motion": "bends CuO₂ groups"}, {"frequency_cm-1": 619, "symmetry": "A2u (∥ c)", "relative_intensity": 51, "raman_active": false, "kinetic_energy": "O 71%, Cu 28%", "motion": "stretches Cu–O antisymmetrically"}, {"frequency_cm-1": 657, "symmetry": "A2u (∥ c)", "relative_intensity": 0, "raman_active": false, "kinetic_energy": "O 96%", "motion": "stretches Cu–O symmetrically"}, {"frequency_cm-1": 662, "symmetry": "A1g", "relative_intensity": null, "raman_active": true, "kinetic_energy": "O 100%", "motion": "stretches Cu–O symmetrically"}, {"frequency_cm-1": 720, "symmetry": "A1g", "relative_intensity": null, "raman_active": true, "kinetic_energy": "O 81%, Cu 19%", "motion": "stretches Cu–O antisymmetrically"}]}, "structure": {"cell": {"a": 3.696, "c": 11.311}, "sites": [["La", "1a", 0, 0, 0], ["Y", "1b", 0, 0, 0.5], ["Cu", "2d", "1/3", "2/3", 0.2571], ["O", "2d", "1/3", "2/3", 0.0979], ["O", "2d", "1/3", "2/3", 0.4162]], "relaxed_in": "r²SCAN", "starting_structure": "a calculated one from the Open Quantum Materials Database"}, "ground_state": {"method": "r²SCAN", "program": "dft", "energy_above_hull_meV_per_atom": 55, "magnetic_order": "none"}, "notes_on_the_results": {"notes": ["The Born charges, as means over directions and each element's atoms, are 4.12 for La, 4.00 for Y, 0.31 for Cu and −2.18 for O. A line's dipole needn't follow from the mean Born charges, since their principal values run from −0.21 to 1.34 for Cu."]}, "run_times": {"this_property": ["r²SCAN DFPT Γ-point phonons, permittivity and Born charges with their ground state (8 atoms, 144 k-points, further k-points of its own for the field's response): 21 s on 16 vCPUs (AMD EPYC)."]}}